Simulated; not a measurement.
{"formula": "AlSiS", "space_group": "R-3m", "property": "Seebeck coefficient against doping and temperature", "of": {"carriers": "electrons"}, "method": {"name": "Boltzmann equation at a constant relaxation time, on r²SCAN's bands with spin–orbit coupling and without rVV10", "program": "The DFT code and BoltzTraP2 26.3.1", "known_error": "In our only tests with gaps over 1 eV in r²SCAN, on three oxides and TiCoSb, whose gaps reach 2.2 eV, it fell short of all 14 measured coefficients, typically by a third. Our checks add no k-points between the lines that a note describes, so a value can occasionally be off by several times what they show, above all where many bands cross near an edge, as in a supercell."}, "notes": ["Each mass is that of one parabolic band with as many electrons and the same conductivity or Seebeck coefficient. Those are of the electrons alone, and count the undoped crystal's own among them.", "The values without an axis are for grains of all orientations side by side.", "While one sign of carrier conducts, the coefficient depends on how the relaxation time changes with energy, and not on its length. The second set of values has scattering in proportion to the density of states, which in doped crystals missed measurements by more, nearly always falling short, and sometimes had the wrong sign.", "The highest power factor is sought among the dopings of 10¹⁷ to 10²¹ per cm³ that give the coefficient the carriers' own sign, and leave the Fermi level within 0.5 eV of the gap.", "Doping only moves the Fermi level in the static crystal's bands, which is crude at 10²¹ per cm³. Phonon drag and polarons are left out, and whether the crystal can be so doped or so heated isn't calculated."], "caution": "Some of these results are doubtful; see the notes after them.", "values": {"net_doping_per_cm3": [1e+18, 1e+19, 1e+20, 1e+21], "seebeck_coefficient_microvolt_per_K": {"300 K": [-554, -357, -167, -41], "600 K": [-635, -437, -242, -80], "900 K": [-636, -486, -290, -118]}, "seebeck_coefficient_with_scattering_by_density_of_states_microvolt_per_K": {"300 K": [-524, -326, -140, -21], "600 K": [-598, -400, -206, -43], "900 K": [-549, -441, -246, -68]}, "seebeck_coefficient_by_axis_microvolt_per_K": {"a": {"300 K": [-551, -354, -165, -41], "600 K": [-633, -435, -241, -85], "900 K": [-622, -488, -294, -127]}, "c": {"300 K": [-563, -365, -174, -39], "600 K": [-639, -441, -245, -68], "900 K": [-675, -479, -281, -90]}}, "conductivity_over_relaxation_time_1e18_per_ohm_m_s": {"300 K": [0.046, 0.46, 4.6, 43], "600 K": [0.045, 0.45, 4.5, 41], "900 K": [0.046, 0.43, 4.3, 39]}, "conductivity_over_relaxation_time_by_axis_1e18_per_ohm_m_s": {"a": {"300 K": [0.051, 0.51, 5.0, 45], "600 K": [0.049, 0.49, 4.8, 44], "900 K": [0.05, 0.47, 4.6, 43]}, "c": {"300 K": [0.036, 0.37, 3.8, 38], "600 K": [0.038, 0.38, 3.8, 35], "900 K": [0.037, 0.36, 3.6, 31]}}, "undoped_seebeck_coefficient_microvolt_per_K": {"600 K": 101, "900 K": 71}, "undoped_seebeck_coefficient_with_scattering_by_density_of_states_microvolt_per_K": {"600 K": 418, "900 K": 336}, "undoped_seebeck_coefficient_by_axis_microvolt_per_K": {"a": {"600 K": 278, "900 K": 195}, "c": {"600 K": -1156, "900 K": -826}}, "undoped_conductivity_over_relaxation_time_1e18_per_ohm_m_s": {"600 K": 0.00025, "900 K": 0.015}, "undoped_conductivity_over_relaxation_time_by_axis_1e18_per_ohm_m_s": {"a": {"600 K": 0.00033, "900 K": 0.02}, "c": {"600 K": 9.3e-05, "900 K": 0.0056}}, "undoped_carriers_of_each_sign_per_cm3": {"600 K": 2400000000000000.0, "900 K": 1.5e+17}, "fermi_level_above_the_conduction_band_bottom_eV": {"300 K": [-0.11, -0.05, 0.03, 0.23], "600 K": [-0.26, -0.14, -0.01, 0.22], "900 K": [-0.43, -0.26, -0.07, 0.2]}, "conductivity_mass_in_electron_masses": {"300 K": [0.61, 0.61, 0.61, 0.66], "600 K": [0.62, 0.62, 0.63, 0.69], "900 K": [0.65, 0.65, 0.66, 0.72]}, "seebeck_mass_in_electron_masses": {"300 K": [1.6, 1.6, 1.5, 1.4], "600 K": [1.5, 1.5, 1.5, 1.4], "900 K": [1.5, 1.5, 1.5, 1.5]}, "highest_power_factor_over_relaxation_time_1e10_W_per_m_K2_s": {"300 K": 13, "600 K": 32, "900 K": 55}, "doping_at_that_power_factor_per_cm3": {"300 K": 1e+20, "600 K": 3e+20, "900 K": 6e+20}, "seebeck_coefficient_at_that_power_factor_microvolt_per_K": {"300 K": -142, "600 K": -149, "900 K": -146}, "gap_of_these_bands_eV": 1.12}, "structure": {"cell": {"a": 3.698, "c": 32.563}, "sites": [["Al", "6c", 0, 0, 0.2544], ["Si", "6c", 0, 0, 0.1799], ["S", "6c", 0, 0, 0.3828]], "relaxed_in": "r²SCAN+rVV10", "starting_structure": "a calculated one from the Alexandria database"}, "ground_state": {"method": "r²SCAN+rVV10", "program": "dft", "energy_above_hull_meV_per_atom": 24, "magnetic_order": "none"}, "notes_on_the_results": {"notes": ["The undoped crystal's own electrons and holes change the coefficient by 10 μV/K or more up to 10¹⁸ per cm³ at 900 K, and the second set's often at heavier doping and lower temperature too. Those values hang on the gap, and on giving electrons and holes the same relaxation time. r²SCAN usually makes a gap too narrow. HSE06 gives these bands a gap of 1.47 eV.", "The bands have a gap of 1.12 eV, against a gap of 1.13 eV without spin–orbit coupling.", "Within 0.3 eV of their bottom, the conduction bands have minima at the zone-boundary point k = (0, 0.5, 1) (3 valleys). Here k is in the reciprocal axes of the conventional cell. Valleys with a barrier of under 15 meV between them count as one. Where two bands cross, the interpolation can make the crossing look like a valley.", "The sums count the calculated bands' states within 1.2 eV of the band edges, with BoltzTraP2's limit on the Fermi function's argument (fd._FD_XMAX) set to 60. For the second set, our script finds the mean squared velocity at each energy in bins of 0.005 meV, on up to eight randomly shifted k-meshes.", "BoltzTraP2 interpolated the bands from 586 k-points that symmetry leaves distinct, and misses further points near the edges by about 1 meV. The crystal's lattice planes lie up to 10.9 Å apart, so each k-point near a band edge was put on a line of 12 across the zone, at right angles to those planes. As a check, the sums were repeated with lines of half as many, and with a Fourier series that is smoother from one line to the next, each time with other random shifts. That changes the given tables of Seebeck coefficients and conductivities by 2% or less, with a coefficient's size taken as at least 86 μV/K and at most 500.", "The undoped values hang on the gap, and the coefficient above all on the assumption that electrons and holes have the same relaxation time. At 600 K they hold only for a perfect crystal, since a real one's defects can outnumber so few carriers. At 300 K so few carriers cross the gap that they aren't given.", "The remaining notes are on the crystal's structure and ground state.", "At its size, the gap in r²SCAN+rVV10 is typically 20 to 40% too narrow, by our tests, and can be under half the real one."]}, "run_times": {"this_property": ["r²SCAN single point, 2 runs (6 atoms): 4 s (100 k-points) and 4 s (432 k-points) on 4 vCPUs (AMD EPYC).", "r²SCAN single point with band energies, 2 runs (6 atoms, 100 k-points): 5 s (bands at 18 k-points) and 6 s (bands at 59 k-points) on 4 vCPUs (AMD EPYC).", "r²SCAN+SOC single point with band energies, 3 runs (6 atoms, 100 k-points): from 6 s (bands at 49 k-points) to 10 s (bands at 120 k-points) on 16 vCPUs (AMD EPYC), summing to 25 s.", "r²SCAN+SOC single point with band energies, 2 runs (6 atoms, 100 k-points): 46 s (bands at 162 k-points) and 59 s (bands at 163 k-points) on 4 vCPUs (Intel Xeon).", "BoltzTraP2, band interpolation and Boltzmann transport, 3 runs (6 atoms, 7 bands): from 13 s (586 irreducible k-points) to 19 s (448 irreducible k-points) on 4 vCPUs (AMD EPYC), summing to 50 s.", "BoltzTraP2, band interpolation and search for valleys (6 atoms, 7 bands, 267 irreducible k-points): 5 s on 4 vCPUs (AMD EPYC).", "Together these used 19 vCPU-minutes."]}}